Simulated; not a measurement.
{"material": "Hf0.5Zr0.5O2 with Sb on 6.25% of the cation sites and compensating vacancies on 1.56% of the O sites, stress-free", "wanted": "its permittivity, stiffness and piezoelectric constants", "series": ["Hf0.5Zr0.5O2 with 2 X on cation sites and 1 anion vacancy, in a cell of 32 formula units, stress-free: the element X changes", "Fluorite oxides with 2 Sb on cation sites and 1 anion vacancy, in a cell of 32 formula units, stress-free: the host changes", "Hf0.5Zr0.5O2 with 2n Sb on cation sites and n anion vacancies, in a cell of 32 formula units, stress-free: the number n changes"], "method": "Plane-wave PAW DFT in our DFT code, at 0 K, in a neutral periodic cell of 32 formula units, Hf15Zr15Sb2O63, with a smooth cutoff centred at 570 eV (510 in HSE06). Structures were searched with the learned potential PET-MAD, and relaxed on the forces of r²SCAN+rVV10. The cations are in one fixed quasi-random arrangement. Vacancies and guest anions are on the lowest sites that a search of each stress-free phase found. The search for the tetragonal phase leans against forms in which Hf and Zr lose their eighth bond, so such a form can lie lower. The cell's edges are relaxed and its angles held, but for the monoclinic one. Values in r²SCAN, PBEsol, LDA and HSE06 are each relaxed again in that functional, on its own lattice. Gaps are between the last filled and the first empty level on four k-points that include Γ, after a search for lower electronic states. Optical permittivities and Born charges are by perturbation theory, on k-points that our DFT code refines. The ions' harmonic response, the stiffness and the Berry phases are by finite differences on the k-point (¼, ¼, ¼), and in HSE06 on those four points.", "definitions": "Permittivities are relative and at fixed strain, stiffnesses are at fixed field, and piezoelectric constants are the proper ones. All are those of one domain, with no part from moving walls, hopping defects or a change of phase. Axes 1, 2 and 3 are x, y and z, which lie along or near each cell's a, b and c. In the polar phase a is the long axis, and c points along the polarisation as counted from the fluorite structure. The tetragonal phase has a cell like the fluorite's, and its fourfold axis is that of its largest shift, which is usually a. d33f is along c, with the plane across it clamped. A mean is a third of the trace. The effective polar frequency is that at which one vibration with all the Born charges' strength would give the ions' part of the permittivity. The shifts are means along axis 3, for a field or a strain along it, and linearity is tested only there. Coordinations are Hoppe's effective ones.", "known_errors": ["Mean errors of r²SCAN+rVV10 against measurements at room temperature, with marks that were set beforehand: monoclinic and polar fluorites' static permittivity, 17% on 4 values (mark 25%); bulk yttria-stabilised zirconia's static permittivity, 21% on 4 values (mark 20%) and 44% on 1 change with doping, which misses; doped tetragonal and cubic films' static permittivity, 41% on 6 values (mark 25%), which misses; yttria-stabilised zirconia's optical permittivity, 9% on 1 value (mark 10%).", "For HfO2 and its alloys alone, the sizes were off by these amounts: static permittivity −31 to +145% (8 values).", "For ZrO2 and its alloys alone, the sizes were off by these amounts: static permittivity −11 to +27% (6 values); optical permittivity +9% (1 value).", "Laboratories differ by up to about half on these permittivities. Stiffnesses, piezoelectric constants, strained films and uncompensated vacancies weren't checked against measurements.", "Against denser k-meshes, in one or two doped cells, the semilocal permittivities, stiffnesses and e33 moved by 0.2% at most, and the shears' e by under 2%, but the one k-point splits tetragonal HfO2's two equal principal values by up to 6%.", "In 16 polar cells VASP, along our DFT code's patterns of shifts, differed on average by 2.9% in the ions' part of ε33, 3.7% in e33 and 0.6% in C33.", "In 3 doped hafnias, the standard deviation between two or three quasi-random arrangements was 0 to 2% in the monoclinic phase's mean static permittivity, 1 to 5% in the polar one's, 18 to 39% in the tetragonal one's and 7 to 43% in e33.", "In 5 doped zirconias, the standard deviation between two or three quasi-random arrangements was 0 to 1% in the monoclinic phase's mean static permittivity, 1 to 10% in the polar one's, 2 to 7% in the tetragonal one's and 3 to 32% in e33."], "doubts": ["Some of these results are doubtful; see the notes after them."], "phases": {"polar orthorhombic (Pca2₁)": {"mean_static_permittivity": {"r²SCAN+rVV10": 24.1, "r²SCAN": 24.9, "PBEsol": 25.4, "LDA": 23.9, "HSE06": 24.0}, "static_permittivity_11_22_33": {"r²SCAN+rVV10": [21.8, 25.4, 25.0], "r²SCAN": [22.4, 26.4, 25.8], "PBEsol": [23.0, 27.3, 26.1], "LDA": [21.6, 25.7, 24.5], "HSE06": [21.7, 25.2, 25.0]}, "mean_optical_permittivity": {"r²SCAN+rVV10": 5.02, "r²SCAN": 4.99, "PBEsol": 5.48, "LDA": 5.49, "HSE06": 4.65}, "e33_C_per_m2": {"r²SCAN+rVV10": -1.31, "r²SCAN": -1.16, "PBEsol": -1.27, "LDA": -1.45, "HSE06": -1.12}, "e31_C_per_m2": {"r²SCAN+rVV10": -1.57, "r²SCAN": -1.79, "PBEsol": -1.51, "LDA": -1.24, "HSE06": -1.81}, "e32_C_per_m2": {"r²SCAN+rVV10": -1.48, "r²SCAN": -1.45, "PBEsol": -1.48, "LDA": -1.45, "HSE06": -1.39}, "e15_C_per_m2": {"r²SCAN+rVV10": -0.28, "r²SCAN": -0.34, "PBEsol": -0.28, "LDA": -0.2, "HSE06": -0.36}, "e24_C_per_m2": {"r²SCAN+rVV10": 0.65, "r²SCAN": 0.65, "PBEsol": 0.68, "LDA": 0.7, "HSE06": 0.56}, "d33_pm_per_V": {"r²SCAN+rVV10": -2.0, "r²SCAN": -1.4, "PBEsol": -2.0, "LDA": -2.7, "HSE06": -1.3}, "d31_pm_per_V": {"r²SCAN+rVV10": -2.8, "r²SCAN": -4.0, "PBEsol": -2.7, "LDA": -1.3, "HSE06": -4.3}, "d32_pm_per_V": {"r²SCAN+rVV10": -2.3, "r²SCAN": -2.1, "PBEsol": -2.5, "LDA": -2.5, "HSE06": -1.8}, "d15_pm_per_V": {"r²SCAN+rVV10": -3.3, "r²SCAN": -4.2, "PBEsol": -3.4, "LDA": -2.3, "HSE06": -4.6}, "d24_pm_per_V": {"r²SCAN+rVV10": 7.4, "r²SCAN": 7.6, "PBEsol": 8.4, "LDA": 8.2, "HSE06": 6.4}, "d33f_pm_per_V": {"r²SCAN+rVV10": -3.63, "r²SCAN": -3.2, "PBEsol": -3.65, "LDA": -4.04, "HSE06": -3.02}, "C11_C22_C33_GPa": {"r²SCAN+rVV10": [360, 364, 359], "r²SCAN": [340, 362, 362], "PBEsol": [348, 351, 347], "LDA": [382, 368, 358], "HSE06": [336, 371, 371]}, "C23_C13_C12_GPa": {"r²SCAN+rVV10": [119, 109, 143], "r²SCAN": [118, 102, 133], "PBEsol": [117, 109, 139], "LDA": [125, 124, 157], "HSE06": [119, 98, 130]}, "C44_C55_C66_GPa": {"r²SCAN+rVV10": [89, 87, 119], "r²SCAN": [87, 81, 114], "PBEsol": [82, 81, 113], "LDA": [87, 90, 122], "HSE06": [89, 80, 114]}, "Hill_bulk_and_shear_moduli_GPa": {"r²SCAN+rVV10": [202, 105], "r²SCAN": [196, 102], "PBEsol": [197, 99], "LDA": [213, 105], "HSE06": [196, 104]}, "gap_eV": {"r²SCAN+rVV10": 2.56, "r²SCAN": 2.64, "PBEsol": 2.24, "LDA": 2.17, "HSE06": 3.39}, "lattice_constants_A": {"r²SCAN+rVV10": [5.279, 5.047, 5.079], "r²SCAN": [5.295, 5.06, 5.095], "PBEsol": [5.268, 5.044, 5.076], "LDA": [5.222, 5.005, 5.032], "HSE06": [5.285, 5.056, 5.091]}, "what_explains_them_in_r²SCAN+rVV10": {"volume_per_cation_site_A3": 33.83, "density_g_per_cm3": 8.125, "by_element": {"Sb": {"coordination": 5.0, "bond_A": 2.168, "bader_charge_e": 2.02, "mean_born_charge_e": 4.46, "shift_against_O_pm_per_MV_per_cm": 0.96, "shift_against_O_pm_per_percent_of_strain": -1.82}, "Hf": {"coordination": 6.7, "bond_A": 2.129, "bader_charge_e": 2.73, "mean_born_charge_e": 5.27, "shift_against_O_pm_per_MV_per_cm": 0.78, "shift_against_O_pm_per_percent_of_strain": -1.02}, "Zr": {"coordination": 6.6, "bond_A": 2.144, "bader_charge_e": 2.69, "mean_born_charge_e": 5.34, "shift_against_O_pm_per_MV_per_cm": 0.82, "shift_against_O_pm_per_percent_of_strain": -0.98}, "O": {"coordination": 3.4, "bond_A": 2.137, "bader_charge_e": -1.35, "mean_born_charge_e": -2.67}}, "largest_shear_stress_that_the_held_shape_leaves_GPa": 0.3, "anions'_mean_polar_shift_A": 0.272, "vacancies'_and_guest_anions'_sites": [{"what": "anion vacancy", "bonded_sites": ["Hf", "Sb", "Zr"], "nearest_dopant_A": 2.0}], "effective_polar_frequency_per_cm": 300, "ions'_part_of_the_permittivity_33": {"linear": 20.1, "between fields of ±1 MV/cm": 20.1}, "with_the_ions_clamped": {"e33_C_per_m2": 0.65, "C33_GPa": 420}, "ions'_part_of_e33_C_per_m2": {"linear": -1.95, "between strains of ±0.5%": -1.95}}}, "tetragonal (P4₂/nmc)": {"mean_static_permittivity": {"r²SCAN+rVV10": 36.7, "r²SCAN": 37.7, "PBEsol": 38.6, "LDA": 35.3, "HSE06": 34.2}, "static_permittivity's_principal_values": {"r²SCAN+rVV10": [22.8, 38.3, 49.1], "r²SCAN": [23.1, 39.8, 50.4], "PBEsol": [24.3, 40.9, 50.6], "LDA": [23.7, 38.5, 43.9], "HSE06": [22.6, 37.1, 42.8]}, "mean_optical_permittivity": {"r²SCAN+rVV10": 5.0, "r²SCAN": 4.97, "PBEsol": 5.46, "LDA": 5.48, "HSE06": 4.65}, "Hill_bulk_and_shear_moduli_GPa": {"r²SCAN+rVV10": [202, 64]}, "gap_eV": {"r²SCAN+rVV10": 3.22, "r²SCAN": 3.3, "PBEsol": 2.91, "LDA": 2.82, "HSE06": 4.19}, "lattice_constants_A": {"r²SCAN+rVV10": [5.211, 5.095, 5.085], "r²SCAN": [5.234, 5.108, 5.097], "PBEsol": [5.198, 5.088, 5.08], "LDA": [5.141, 5.047, 5.042], "HSE06": [5.222, 5.101, 5.088]}, "share_of_Hf_and_Zr_with_eight_bonds_of_those_that_vacancies_allow": {"r²SCAN+rVV10": 0.53, "r²SCAN": 0.5, "PBEsol": 0.53, "LDA": 0.53, "HSE06": 0.5}, "what_explains_them_in_r²SCAN+rVV10": {"volume_per_cation_site_A3": 33.76, "density_g_per_cm3": 8.142, "by_element": {"Sb": {"coordination": 4.0, "bond_A": 2.094, "bader_charge_e": 2.01, "mean_born_charge_e": 4.29, "shift_against_O_pm_per_MV_per_cm": 1.16}, "Hf": {"coordination": 6.5, "bond_A": 2.128, "bader_charge_e": 2.73, "mean_born_charge_e": 5.3, "shift_against_O_pm_per_MV_per_cm": 1.89}, "Zr": {"coordination": 6.6, "bond_A": 2.15, "bader_charge_e": 2.69, "mean_born_charge_e": 5.39, "shift_against_O_pm_per_MV_per_cm": 1.25}, "O": {"coordination": 3.3, "bond_A": 2.139, "bader_charge_e": -1.36, "mean_born_charge_e": -2.68}}, "largest_shear_stress_that_the_held_shape_leaves_GPa": 0.9, "anions'_mean_tetragonal_shift_along_a_b_c_A": [0.28, 0.07, 0.01], "vacancies'_and_guest_anions'_sites": [{"what": "anion vacancy", "bonded_sites": ["Hf", "Sb", "Zr", "Zr"], "nearest_dopant_A": 2.1}], "effective_polar_frequency_per_cm": 232, "ions'_part_of_the_permittivity_33": {"linear": 37.6, "between fields of ±1 MV/cm": 37.2}}}, "monoclinic (P2₁/c)": {"mean_static_permittivity": {"r²SCAN+rVV10": 19.7, "r²SCAN": 19.9, "PBEsol": 20.6, "LDA": 19.6, "HSE06": 19.0}, "static_permittivity's_principal_values": {"r²SCAN+rVV10": [16.7, 20.6, 21.9], "r²SCAN": [17.0, 20.8, 22.0], "PBEsol": [17.5, 21.5, 22.8], "LDA": [16.6, 20.5, 21.9], "HSE06": [16.6, 19.6, 20.8]}, "mean_optical_permittivity": {"r²SCAN+rVV10": 4.87, "r²SCAN": 4.82, "PBEsol": 5.29, "LDA": 5.31, "HSE06": 4.48}, "Hill_bulk_and_shear_moduli_GPa": {"r²SCAN+rVV10": [161, 91]}, "gap_eV": {"r²SCAN+rVV10": 2.35, "r²SCAN": 2.44, "PBEsol": 2.03, "LDA": 1.94, "HSE06": 3.22}, "lattice_constants_A": {"r²SCAN+rVV10": [5.284, 5.118, 5.232], "r²SCAN": [5.323, 5.144, 5.23], "PBEsol": [5.295, 5.123, 5.218], "LDA": [5.238, 5.077, 5.184], "HSE06": [5.326, 5.151, 5.213]}, "what_explains_them_in_r²SCAN+rVV10": {"angles_deg": [90.0, 90.0, 99.0], "volume_per_cation_site_A3": 34.94, "density_g_per_cm3": 7.868, "by_element": {"Sb": {"coordination": 4.7, "bond_A": 2.153, "bader_charge_e": 2.03, "mean_born_charge_e": 4.4, "shift_against_O_pm_per_MV_per_cm": 0.86}, "Hf": {"coordination": 6.7, "bond_A": 2.129, "bader_charge_e": 2.72, "mean_born_charge_e": 5.19, "shift_against_O_pm_per_MV_per_cm": 0.52}, "Zr": {"coordination": 6.6, "bond_A": 2.139, "bader_charge_e": 2.68, "mean_born_charge_e": 5.27, "shift_against_O_pm_per_MV_per_cm": 0.57}, "O": {"coordination": 3.4, "bond_A": 2.135, "bader_charge_e": -1.35, "mean_born_charge_e": -2.63}}, "vacancies'_and_guest_anions'_sites": [{"what": "anion vacancy", "bonded_sites": ["Hf", "Sb", "Zr"], "nearest_dopant_A": 2.1}], "effective_polar_frequency_per_cm": 334, "ions'_part_of_the_permittivity_33": {"linear": 15.7, "between fields of ±1 MV/cm": 15.7}}}}, "changes": {"from": "Hf0.5Zr0.5O2, stress-free", "the polar phase's mean static permittivity": {"r²SCAN+rVV10": 1.2, "r²SCAN": 1.3, "PBEsol": 1.2, "LDA": 1.2, "HSE06": 1.3, "methods_agree_on_the_sign": "yes"}, "the polar phase's e33, in C/m²": {"r²SCAN+rVV10": 0.21, "r²SCAN": 0.21, "PBEsol": 0.17, "LDA": 0.16, "HSE06": 0.23, "methods_agree_on_the_sign": "yes"}, "the polar phase's d33 with its plane clamped, in pm/V": {"r²SCAN+rVV10": 0.25, "r²SCAN": 0.28, "PBEsol": 0.17, "LDA": 0.12, "HSE06": 0.3, "methods_agree_on_the_sign": "yes"}, "the tetragonal phase's mean static permittivity": {"r²SCAN+rVV10": -23.5, "r²SCAN": -39.6, "PBEsol": -24.8, "LDA": -10.9, "HSE06": -28.7, "methods_agree_on_the_sign": "yes"}, "the monoclinic phase's mean static permittivity": {"r²SCAN+rVV10": 1.2, "r²SCAN": 1.1, "PBEsol": 1.2, "LDA": 1.1, "HSE06": 0.9, "methods_agree_on_the_sign": "yes"}}, "r²SCAN+rVV10_structure_of_the_polar_phase": {"cell_A": [[10.558, 0.0, 0.0], [0.0, 10.094, 0.0], [0.0, 0.0, 10.158]], "fractional_positions": {"Sb": "0.9791 0.0042 0.9868; 0.7665 0.5072 0.7446", "Hf": "0.9819 0.9885 0.5024; 0.0185 0.7566 0.2497; 0.9856 0.4918 0.5016; 0.0177 0.2613 0.7472; 0.7314 0.7607 0.4992; 0.7311 0.2581 0.5037; 0.5154 0.7604 0.7505; 0.5165 0.7561 0.2497; 0.4864 0.4900 0.0016; 0.4834 0.4900 0.4995; 0.5146 0.2585 0.7473; 0.2646 0.9868 0.2517; 0.2364 0.7548 0.0024; 0.2328 0.7581 0.5015; 0.2484 0.2604 0.9890", "Zr": "0.0174 0.7589 0.7520; 0.9858 0.4809 0.0016; 0.0097 0.2612 0.2668; 0.7619 0.9913 0.7466; 0.7660 0.9897 0.2502; 0.7372 0.7582 0.0033; 0.7656 0.4909 0.2523; 0.7321 0.2606 0.9967; 0.4839 0.9904 0.0022; 0.4822 0.9892 0.4999; 0.5167 0.2567 0.2513; 0.2645 0.9883 0.7543; 0.2668 0.4952 0.7472; 0.2649 0.4903 0.2475; 0.2351 0.2546 0.4990", "O": "0.8705 0.8658 0.8817; 0.8812 0.8511 0.6257; 0.8656 0.8536 0.3759; 0.8886 0.8527 0.1254; 0.9416 0.5902 0.8250; 0.8188 0.5916 0.5666; 0.9346 0.5877 0.3220; 0.8172 0.5853 0.0671; 0.8905 0.3250 0.8903; 0.8876 0.3521 0.6225; 0.8653 0.3549 0.3809; 0.8840 0.3510 0.1337; 0.9372 0.0820 0.7976; 0.8135 0.0858 0.5619; 0.9350 0.0858 0.3167; 0.8071 0.0861 0.0626; 0.6130 0.9000 0.8763; 0.6306 0.8933 0.6232; 0.6149 0.8918 0.3747; 0.6358 0.8895 0.1272; 0.6916 0.6845 0.8117; 0.5676 0.6580 0.5698; 0.6835 0.6598 0.3204; 0.5684 0.6579 0.0695; 0.6004 0.3759 0.8861; 0.6245 0.3909 0.6208; 0.6167 0.3933 0.3757; 0.6343 0.3947 0.1272; 0.6845 0.1609 0.8125; 0.5657 0.1557 0.5693; 0.6850 0.1593 0.3214; 0.5640 0.1557 0.0750; 0.3668 0.8534 0.8765; 0.3819 0.8540 0.6265; 0.3651 0.8509 0.3752; 0.3885 0.8542 0.1256; 0.4411 0.5897 0.8202; 0.3194 0.5909 0.5679; 0.4337 0.5861 0.3152; 0.3165 0.5840 0.0683; 0.3659 0.3587 0.8697; 0.3822 0.3538 0.6221; 0.3646 0.3553 0.3721; 0.3864 0.3524 0.1208; 0.4276 0.0947 0.8257; 0.3153 0.0881 0.5731; 0.4311 0.0880 0.3202; 0.3023 0.0869 0.0705; 0.1178 0.8884 0.8808; 0.1320 0.8944 0.6272; 0.1145 0.8915 0.3794; 0.1472 0.8729 0.1369; 0.1884 0.6625 0.8196; 0.0695 0.6570 0.5741; 0.1843 0.6544 0.3270; 0.0743 0.6426 0.0796; 0.1248 0.3972 0.8736; 0.1348 0.3923 0.6237; 0.1154 0.3955 0.3755; 0.1310 0.3568 0.1214; 0.1780 0.1567 0.8258; 0.0658 0.1590 0.5627; 0.1796 0.1557 0.3161"}}, "notes_on_the_results": {"doubts": ["In every method the tetragonal cell has distorted with the cell's own period, and only 50 to 53% of the Hf and Zr that could have eight bonds keep them. That can halve its permittivity."]}, "run_times": ["one phase's search with PET-MAD, and its r²SCAN+rVV10 relaxations in our DFT code, 6 runs (95 atoms): 643 to 2,524 s each on 8 vCPUs (AMD EPYC, Intel Xeon).", "r²SCAN+rVV10 relaxations and responses to fields and strains, for 3 phases, in our DFT code (95 atoms): 4,395 s on 16 vCPUs (AMD EPYC).", "the phases relaxed again in r²SCAN, in our DFT code, with steps from PET-MAD (95 atoms): 223 s on 8 vCPUs (AMD EPYC).", "r²SCAN relaxations and responses to fields and strains, for 3 phases, in our DFT code (95 atoms): 2,444 s on 16 vCPUs (AMD EPYC).", "the phases relaxed again in PBEsol, in our DFT code, with steps from PET-MAD (95 atoms): 170 s on 8 vCPUs (AMD EPYC).", "PBEsol relaxations and responses to fields and strains, for 3 phases, in our DFT code (95 atoms): 2,478 s on 16 vCPUs (Intel Xeon).", "the phases relaxed again in LDA, in our DFT code, with steps from PET-MAD (95 atoms): 194 s on 8 vCPUs (AMD EPYC).", "LDA relaxations and responses to fields and strains, for 3 phases, in our DFT code (95 atoms): 1,498 s on 16 vCPUs (AMD EPYC).", "HSE06 relaxations and responses to fields and strains, for 3 phases, in our DFT code (95 atoms): 510 s on one H200."]}